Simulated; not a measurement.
{"formula": "Na2NpHfN4", "space_group": "P2/m", "property": "band gap", "method": {"name": "HSE06, without phonons or spin–orbit coupling", "program": "dft", "known_error": "We have no test on such magnets, and in our tests on four magnetic dioxides of actinides HSE06 missed the measured gap by 0.3 eV on average."}, "notes": ["Whether the gap is direct is judged in the zone of the magnetic cell, which is twice as large as the crystal's primitive cell and folds its bands.", "Spin–orbit coupling, which is left out, splits a partly filled f shell, and may change this gap markedly.", "The remaining notes are on the crystal's structure and ground state.", "A partly filled 5f shell has several states in r²SCAN, and a calculation can end in one that is up to 0.1 eV per atom above the lowest, with another gap and another ranking of the magnetic orders.", "The ground state's moments on neptunium are the spins alone, without the orbital moments that spin–orbit coupling brings. The real moments on neptunium, and their order, may be quite different, or they may vanish.", "r²SCAN puts the filled 5f levels of neptunium too high and the empty ones too low, so the real gap may be much wider than r²SCAN's.", "r²SCAN can choose the wrong magnetic order, or give one to a crystal that really has none."], "values": {"band_gap_eV": 2.01, "gap_type": "indirect", "least_direct_gap_eV": 2.34, "band_gap_with_spin_orbit_eV": null}, "structure": {"cell": {"a": 5.671, "b": 3.391, "c": 5.925, "beta": 107.97}, "sites": [["Na", "1a", 0, 0, 0], ["Na", "1e", 0.5, 0.5, 0], ["Np", "1f", 0, 0.5, 0.5], ["Hf", "1g", 0.5, 0, 0.5], ["N", "2m", 0.2252, 0, 0.6902], ["N", "2n", 0.262, 0.5, 0.3136]], "relaxed_in": "r²SCAN", "starting_structure": "a calculated one from the Alexandria database"}, "ground_state": {"method": "r²SCAN", "program": "dft", "energy_above_hull_meV_per_atom": 0, "band_gap_eV": 1.25, "band_gap_with_spin_orbit_eV": 0.88, "magnetic_order": "antiferromagnetic"}, "notes_on_the_results": {"notes": ["HSE06 with spin–orbit coupling isn't set up here for magnets. The change that the coupling makes in r²SCAN would leave a gap of 1.64 eV, but what it does to this partly filled shell there needn't hold in HSE06."]}, "run_times": {"this_property": ["HSE06 single point with band energies, 2 runs (16 atoms, 36 k-points, bands at 9 k-points, spin-polarised): 7.0 to 8.0 min each on 16 vCPUs (Intel Xeon).", "PBEsol+U single point, 2 runs (16 atoms, 20 k-points, spin-polarised): 7 to 9 s each on 4 vCPUs (AMD EPYC).", "PBEsol+U search for the lowest filling of the orbitals (16 atoms, 20 k-points, spin-polarised, light settings): 11 s on 4 vCPUs (AMD EPYC).", "Together these used 4.0 vCPU-hours."]}}